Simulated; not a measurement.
{"material": "amorphous Hf₀.₆Sc₀.₄O₁.₈ on Si", "family": "amorphous insulators on silicon, germanium and other cubic channels", "design": {"channel": "Si", "host": "Hf", "guest": "Sc", "share": 0.4, "nitrogen": 0}, "what": "one cell of amorphous Hf₀.₆Sc₀.₄O₁.₈", "formula": "Hf21Sc14O63", "method": "Quenched from the melt with the learned potential PET-MAD, which also gave the vibrations, and relaxed with its cell in r²SCAN (our DFT code). The gap with vibrations is from one snapshot, so its difference from the gap at rest is noisy. A gap is at Γ. It passes over one filled level for every 20 anions, and up to as many empty ones that are spread over fewer than ten atoms. The optical permittivity is from r²SCAN in VASP.", "check_against_measurements": {"summary": "This method failed its check, against internal photoemission from one group on 12 channels and photoemission from seven groups on silicon. Between channels, a change in the insulator's conduction edge over the channel's valence edge was 0.68 eV off (root mean square), where 0.5 was allowed and predicting no change gives 0.70. A change of insulator was 0.69 eV off for electrons, against 0.64, and 0.87 for holes, against 0.92. Without silica, both were about twice as far off as predicting no change. Against internal photoemission, the conduction edges of insulators other than silica lay 0.5 eV too low on silicon, on average, and 0.5 eV too high on germanium. Barriers for holes were 0.7 eV too high on average, and Al₂O₃'s and HfO₂'s on silicon 0.9 to 2.3 eV too high. Nine of the alloy channels weren't compared, SiGe among them. The channel's gap, which the barrier for electrons subtracts, is unchecked, as are the density, the permittivity and the bonds.", "properties": {}}, "caveats": ["By our own rule, a cell is partly crystallised if its cations' strongest Bragg peak is over half a perfect crystal's. Glassy ones have 0.15 to 0.4 of it, and some lie between.", "The hybrid's gaps of these glasses can miss those of real films by about 2 eV either way. Silica's is 9.9 eV against a measured 8.9 (Afanas'ev and Stesmans, 2000)."], "quench_ps": 13.8, "partly_crystallised": false, "density_g_cm3": 6.975, "optical_permittivity_zz": 4.083, "gap_ev": {"r2scan": 4.497, "hse06": 5.663, "dielectric_dependent_pbe0": 6.38, "dielectric_dependent_pbe0_with_vibrations": 6.226}, "cations": {"Hf": {"anions_around": 6.095, "median_bond_angstrom": 2.095}, "Sc": {"anions_around": 6.0, "median_bond_angstrom": 2.131}}, "largest_force_left_ev_angstrom": 0.042, "structure_from_learned_potential": {"lattice_angstrom": [[10.885, 0.0, 0.0], [0.0, 10.885, 0.0], [0.0, 0.0, 10.885]], "sites_fractional": [["O", 0.9409, 0.0069, 0.3854], ["Sc", 0.9468, 0.4778, 0.0244], ["O", 0.7852, 0.1972, 0.4043], ["O", 0.1773, 0.5276, 0.3611], ["Hf", 0.6418, 0.7422, 0.0259], ["Sc", 0.6013, 0.4478, 0.2259], ["O", 0.9573, 0.6038, 0.1689], ["Sc", 0.7267, 0.3223, 0.918], ["O", 0.7542, 0.4697, 0.6197], ["O", 0.3019, 0.6172, 0.7692], ["Hf", 0.6084, 0.4495, 0.5117], ["O", 0.9472, 0.5917, 0.4309], ["O", 0.0815, 0.5751, 0.9401], ["O", 0.7596, 0.7285, 0.8872], ["O", 0.6141, 0.7007, 0.6569], ["Hf", 0.0879, 0.7159, 0.0891], ["Hf", 0.6979, 0.5809, 0.7852], ["Hf", 0.6141, 0.1586, 0.4784], ["O", 0.6524, 0.0499, 0.6277], ["Hf", 0.7505, 0.0554, 0.7882], ["O", 0.5913, 0.3255, 0.374], ["O", 0.1673, 0.7584, 0.2647], ["Sc", 0.1113, 0.6803, 0.4648], ["Hf", 0.9619, 0.1843, 0.4501], ["O", 0.9744, 0.8079, 0.9755], ["O", 0.2662, 0.6185, 0.1071], ["O", 0.5451, 0.6253, 0.8962], ["O", 0.3738, 0.8483, 0.7483], ["O", 0.9036, 0.286, 0.0443], ["Sc", 0.6763, 0.8578, 0.5588], ["O", 0.6402, 0.5637, 0.372], ["O", 0.9957, 0.2545, 0.2706], ["Hf", 0.2907, 0.1744, 0.3469], ["O", 0.5545, 0.2829, 0.6056], ["O", 0.4684, 0.8017, 0.0144], ["O", 0.6003, 0.414, 0.8139], ["O", 0.2986, 0.3672, 0.702], ["O", 0.8913, 0.6389, 0.7107], ["O", 0.1729, 0.0789, 0.742], ["Sc", 0.0873, 0.9878, 0.6081], ["Hf", 0.181, 0.4578, 0.8181], ["Hf", 0.086, 0.2297, 0.0944], ["Hf", 0.9425, 0.4902, 0.6104], ["O", 0.8203, 0.2241, 0.7968], ["O", 0.0902, 0.8503, 0.7356], ["O", 0.6504, 0.2803, 0.1038], ["Sc", 0.357, 0.9235, 0.0986], ["O", 0.7789, 0.0688, 0.16], ["Hf", 0.7979, 0.926, 0.3011], ["Sc", 0.9116, 0.9682, 0.0438], ["O", 0.0658, 0.0506, 0.1216], ["O", 0.8088, 0.4846, 0.9071], ["O", 0.5943, 0.1712, 0.8801], ["O", 0.6659, 0.5895, 0.127], ["O", 0.0997, 0.4189, 0.1416], ["O", 0.1431, 0.1052, 0.4338], ["O", 0.02, 0.3831, 0.7409], ["Sc", 0.7841, 0.6434, 0.2816], ["Hf", 0.1026, 0.9391, 0.3061], ["O", 0.2277, 0.8105, 0.9825], ["O", 0.8205, 0.435, 0.2548], ["O", 0.5056, 0.0186, 0.1696], ["Hf", 0.2817, 0.4686, 0.5417], ["O", 0.2826, 0.9892, 0.2705], ["O", 0.3357, 0.0337, 0.9595], ["O", 0.7786, 0.7852, 0.4177], ["O", 0.2615, 0.2435, 0.176], ["Hf", 0.6168, 0.0949, 0.0559], ["Sc", 0.4688, 0.9346, 0.3515], ["O", 0.9633, 0.1243, 0.6224], ["O", 0.7058, 0.9665, 0.9535], ["O", 0.4435, 0.1095, 0.4218], ["O", 0.9961, 0.3645, 0.4789], ["O", 0.49, 0.8446, 0.5129], ["Sc", 0.4764, 0.2996, 0.7671], ["O", 0.4568, 0.5226, 0.5804], ["Hf", 0.3286, 0.648, 0.2866], ["O", 0.6477, 0.9862, 0.3924], ["Sc", 0.8096, 0.2552, 0.2133], ["O", 0.9661, 0.8575, 0.205], ["O", 0.4322, 0.7862, 0.2535], ["O", 0.298, 0.3275, 0.4373], ["O", 0.3315, 0.4571, 0.9451], ["O", 0.8129, 0.8973, 0.6944], ["Hf", 0.0074, 0.4537, 0.3076], ["Hf", 0.9242, 0.7951, 0.797], ["Sc", 0.0131, 0.1959, 0.7927], ["Hf", 0.2464, 0.9361, 0.837], ["O", 0.4199, 0.4899, 0.2327], ["Hf", 0.3659, 0.6551, 0.9362], ["O", 0.1162, 0.8608, 0.4756], ["O", 0.1259, 0.5529, 0.6129], ["O", 0.3088, 0.6662, 0.4832], ["O", 0.1317, 0.2904, 0.9245], ["Hf", 0.4282, 0.7181, 0.6306], ["O", 0.9316, 0.031, 0.8707], ["Sc", 0.2875, 0.4255, 0.1178], ["O", 0.7352, 0.8082, 0.1733]]}, "structure_after_r2scan": {"lattice_angstrom": [[10.712, 0.083, 0.142], [0.083, 11.2, 0.277], [0.142, 0.277, 10.695]], "sites_fractional": [["O", 0.9331, 0.0054, 0.393], ["Sc", 0.9244, 0.4846, 0.0396], ["O", 0.7835, 0.1954, 0.4055], ["O", 0.1793, 0.5253, 0.3496], ["Hf", 0.6433, 0.74, 0.03], ["Sc", 0.6111, 0.4458, 0.2285], ["O", 0.9587, 0.6097, 0.178], ["Sc", 0.7151, 0.325, 0.9088], ["O", 0.7511, 0.4632, 0.6233], ["O", 0.2994, 0.6123, 0.7602], ["Hf", 0.6058, 0.4324, 0.5212], ["O", 0.9406, 0.5819, 0.4262], ["O", 0.0505, 0.5979, 0.9236], ["O", 0.7594, 0.7297, 0.8824], ["O", 0.6063, 0.6969, 0.6534], ["Hf", 0.0814, 0.7284, 0.0978], ["Hf", 0.6935, 0.5822, 0.7837], ["Hf", 0.611, 0.1533, 0.4831], ["O", 0.669, 0.0344, 0.6313], ["Hf", 0.798, 0.0553, 0.7663], ["O", 0.5892, 0.3215, 0.3781], ["O", 0.1692, 0.7646, 0.2684], ["Sc", 0.1041, 0.6779, 0.4531], ["Hf", 0.9614, 0.179, 0.4518], ["O", 0.9653, 0.8205, 0.9821], ["O", 0.2605, 0.6269, 0.1033], ["O", 0.5438, 0.6232, 0.9092], ["O", 0.3818, 0.8172, 0.7692], ["O", 0.9122, 0.2911, 0.042], ["Sc", 0.6665, 0.8571, 0.5603], ["O", 0.6506, 0.5481, 0.3778], ["O", 0.0039, 0.2566, 0.2736], ["Hf", 0.2865, 0.1736, 0.349], ["O", 0.5505, 0.2679, 0.6151], ["O", 0.4694, 0.8048, 0.0125], ["O", 0.588, 0.4248, 0.8008], ["O", 0.287, 0.3711, 0.7004], ["O", 0.8815, 0.6285, 0.7033], ["O", 0.1744, 0.0628, 0.7141], ["Sc", 0.0502, 0.9571, 0.6215], ["Hf", 0.1778, 0.4667, 0.8184], ["Hf", 0.093, 0.2348, 0.0883], ["Hf", 0.9375, 0.4822, 0.6101], ["O", 0.8085, 0.226, 0.7958], ["O", 0.1074, 0.8312, 0.7503], ["O", 0.6569, 0.2809, 0.1076], ["Sc", 0.3574, 0.9285, 0.0923], ["O", 0.785, 0.0704, 0.1614], ["Hf", 0.7973, 0.9239, 0.2996], ["Sc", 0.9202, 0.9836, 0.0406], ["O", 0.0706, 0.0602, 0.1357], ["O", 0.7947, 0.4839, 0.9127], ["O", 0.5573, 0.2024, 0.9029], ["O", 0.6799, 0.5936, 0.1337], ["O", 0.0947, 0.423, 0.1283], ["O", 0.1373, 0.0962, 0.4324], ["O", 0.0182, 0.3852, 0.7486], ["Sc", 0.7855, 0.6466, 0.2918], ["Hf", 0.1026, 0.9442, 0.3112], ["O", 0.223, 0.8214, 0.9866], ["O", 0.8298, 0.4288, 0.2367], ["O", 0.5091, 0.0169, 0.1596], ["Hf", 0.2761, 0.4642, 0.5312], ["O", 0.2863, 0.9916, 0.2722], ["O", 0.331, 0.0326, 0.9456], ["O", 0.774, 0.7837, 0.4234], ["O", 0.2661, 0.2543, 0.1773], ["Hf", 0.6228, 0.1036, 0.05], ["Sc", 0.4664, 0.9385, 0.3478], ["O", 0.9477, 0.1204, 0.632], ["O", 0.7292, 0.9964, 0.939], ["O", 0.4427, 0.1087, 0.4204], ["O", 0.9911, 0.3558, 0.4836], ["O", 0.4794, 0.8479, 0.5171], ["Sc", 0.4623, 0.3069, 0.7787], ["O", 0.4518, 0.5172, 0.5703], ["Hf", 0.3343, 0.6544, 0.2786], ["O", 0.6463, 0.9855, 0.3963], ["Sc", 0.816, 0.2496, 0.2089], ["O", 0.9684, 0.8627, 0.2097], ["O", 0.4375, 0.791, 0.2549], ["O", 0.2831, 0.3183, 0.4413], ["O", 0.3198, 0.4684, 0.9466], ["O", 0.8755, 0.8936, 0.7], ["Hf", 0.0092, 0.4473, 0.3075], ["Hf", 0.9467, 0.7519, 0.8128], ["Sc", 0.048, 0.1993, 0.7816], ["Hf", 0.2514, 0.9333, 0.8263], ["O", 0.4276, 0.5001, 0.2299], ["Hf", 0.3644, 0.6711, 0.9267], ["O", 0.101, 0.8499, 0.4824], ["O", 0.1212, 0.5509, 0.6056], ["O", 0.3042, 0.6628, 0.4734], ["O", 0.1526, 0.2846, 0.9154], ["Hf", 0.4198, 0.7056, 0.6241], ["O", 0.9718, 0.0629, 0.8811], ["Sc", 0.286, 0.4365, 0.1259], ["O", 0.7322, 0.8128, 0.1731]]}, "run_times": ["r²SCAN and HSE06 on the channel's crystal in our DFT code (8 atoms): 26 s on 16 vCPUs (Intel Xeon).", "melt, quench and vibrations of the glass with PET-MAD, 6 runs (98 atoms): 1,134 to 1,281 s each on 4 vCPUs (Intel Xeon).", "r²SCAN relaxation of the glass in our DFT code, 6 runs (98 atoms): 154 to 332 s each on 16 vCPUs (AMD EPYC, Intel Xeon).", "levels of the glass in our DFT code, once with HSE06 and twice with dielectric-dependent PBE0, 6 runs (98 atoms): 350 to 711 s each on 16 vCPUs (AMD EPYC, Intel Xeon).", "melt and quench of the insulator on the channel with PET-MAD, 10 runs (216 atoms): 614 to 1,482 s each on 16 vCPUs (AMD EPYC, Intel Xeon).", "r²SCAN relaxation of the stack in our DFT code, 10 runs (216 atoms): 153 to 453 s each on 16 vCPUs (AMD EPYC, Intel Xeon)."]}